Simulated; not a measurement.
{"formula": "AgBiSnS3", "space_group": "P2_1/m", "property": "lattice thermal conductivity", "of": {"temperature_K": 300}, "method": {"name": "the phonons' Boltzmann equation with three-phonon, four-phonon and isotope scattering, and wave-like tunnelling between branches, on forces from r²SCAN+rVV10", "program": "The DFT code, phono3py 4.13 and FourPhonon 1.3, with our own scripts for the force constants", "known_error": "In our tests near 300 K, some in PBEsol, crystals that were too anharmonic for this method or had imaginary modes came out at 0.3 to 4 times the measured value."}, "notes": ["The crystal is taken as perfectly ordered, and any mixing of its elements on one kind of site, as in a solid solution, would usually lower the conductivity, and greatly if their masses differ widely.", "Wavevectors q are in the reciprocal axes of the conventional cell.", "The vibrations are calculated without spin–orbit coupling, which can shift them with such heavy atoms.", "The remaining notes are on the crystal's structure and ground state.", "r²SCAN+rVV10 puts Cu's and Ag's filled d levels too high, so such a compound's gap is typically 0.6 to 1.1 eV too narrow, and can close.", "With spin–orbit coupling a gap in r²SCAN+rVV10 is usually too narrow, so it needn't be nearer the real one than the gap without."], "caution": "Some of these results are doubtful; see the notes after them.", "structure": {"cell": {"a": 8.825, "b": 3.921, "c": 8.514, "beta": 98.43}, "sites": [["Ag", "2e", 0.1026, 0.25, 0.0695], ["Bi", "2e", 0.6408, 0.25, 0.6802], ["Sn", "2e", 0.7696, 0.25, 0.2168], ["S", "2e", 0.336, 0.25, 0.581], ["S", "2e", 0.3904, 0.25, 0.1118], ["S", "2e", 0.9998, 0.25, 0.7562]], "relaxed_in": "r²SCAN+rVV10", "starting_structure": "a calculated one from the Alexandria database"}, "values": {"conductivity_W_per_m_K": null}, "ground_state": {"method": "r²SCAN+rVV10", "program": "dft", "energy_above_hull_meV_per_atom": 111, "magnetic_order": "none"}, "notes_on_the_results": {"notes": ["The conductivity isn't settled, since at 300 K the calculated widths of its phonons are on average 30.6% of their frequencies, counting none as over 100%, and we trust this perturbation theory only up to 8%. Without four-phonon scattering, whose calculated rates are unsure once they are so high, the mean width would be 20.3%. The fitted force constants give no imaginary phonon.", "The solution itself came to 0.45 W/(m K), as a mean over directions. That and the figures below may be far off, and count as no values. In our tests, crystals that were too anharmonic mostly came out at 0.4 to 0.9 times their measured conductivities, but CuI at 4 times. The force constants were fitted to the forces in 118 randomly displaced supercells, with Born charges found by perturbation theory with r²SCAN.", "By direction, the solution came to 0.44 W/(m K) along a, 0.60 along b and 0.32 along c, and its principal values are 0.28, 0.46 and 0.60. The lowest lies 18° from the normal to a and b.", "The heat capacity is 1.63 MJ/(m³ K). In displacements as large as classical thermal motion's, the cubic forces are 25% of the harmonic ones. The strongest bonds set that figure, which says little of a loosely held atom. Over all the modes, most of which carry little heat, the phonons' widths are on average 30.6% of their frequencies, and would be 20.3% without four-phonon scattering. Four-phonon collisions make 35% of the scattering of those that carry the heat.", "Half of the heat is carried by phonons below 47 cm⁻¹, and nine tenths below 198, in a spectrum that reaches 278. Half is carried by free paths of over 0.48 nm, in modes that hold 5.2% of the heat capacity. Half is carried by phonons that are faster than 1.3 km/s, and half by those that live longer than 0.51 ps. These medians follow whichever modes still carry the heat, so more scattering can raise them. Those figures are of the mean over directions. In the worst one, half of the heat is carried by modes that hold 1.6% of the heat capacity, and the carriers' velocities have a median component that way of 0.65 km/s, and their lifetimes a median of 0.57 ps. In the best, those are 5.0%, 1.1 km/s and 0.43 ps.", "By frequency, in steps of 25 cm⁻¹ from zero, the shares of the heat are 31, 21, 17, 6, 2, 4, 5, 4, 4 and 3%, with 2% above 250. By branch, counted from the lowest at each wavevector, the first 6 carry 10, 17, 8, 5, 3 and 6%, and the other 30 together 51%.", "These are the 8 modes with the largest shares of the heat on this mesh of 735 wavevectors, each with its number of equivalent wavevectors, its frequency, speed and lifetime, and their joint share: branch 2 at q = (1/7, 0, 0), ×2, 8 cm⁻¹, 2.0 km/s, 12 ps, 3.0%; branch 2 at q = (1/7, 1/15, 0), ×4, 14 cm⁻¹, 1.8 km/s, 7.1 ps, 2.5%; branch 3 at q = (0, 0, 1/7), ×2, 13 cm⁻¹, 2.8 km/s, 4.6 ps, 2.4%; branch 1 at q = (0, 1/15, 1/7), ×4, 8 cm⁻¹, 1.5 km/s, 5.9 ps, 1.6%; branch 1 at q = (1/7, 0, −1/7), ×2, 7 cm⁻¹, 2.4 km/s, 4.4 ps, 1.5%; branch 1 at q = (0, 0, 1/7), ×2, 8 cm⁻¹, 2.7 km/s, 3.0 ps, 1.5%; branch 2 at q = (0, 1/15, 0), ×2, 12 cm⁻¹, 2.1 km/s, 4.4 ps, 1.3%; branch 3 at q = (0, 1/15, 0), ×2, 21 cm⁻¹, 3.4 km/s, 1.1 ps, 0.8%. The modes nearest Γ also stand for the longer waves that the mesh misses, so their shares, and those of the lowest frequencies, depend on the mesh. The four-phonon rates are sampled at random, so the lifetime and share of a mode that is scattered mostly that way can be far off.", "It would be 20% higher without four-phonon scattering, the same with one isotope of each element, and the same by relaxation times, which treat every collision as resisting the flow. Tunnelling between modes gives 76% of it, or 0.34 W/(m K), which is left out of the shares of the heat above. In grains of 100 nm, whose walls scatter every phonon, it is 0.45 W/(m K), or 100% as much. That includes 0.34 W/(m K) of tunnelling, which was calculated again with the walls' scattering added to the modes' widths. Of the heat in those grains, tunnelling aside, half is carried below 49 cm⁻¹ and nine tenths below 199, and the lowest three branches carry 33%. With tunnelling, the conductivity within such a grain is 0.44 W/(m K) along a, 0.60 along b and 0.32 along c. Tunnelling isn't calculated again for the mean values without four-phonon scattering and with one isotope of each element, but is held at 0.34 W/(m K).", "By the fitted force constants, the lowest optical mode at Γ is 17 cm⁻¹, moving the atoms mostly along b, with 50% of its kinetic energy on Sn, 27% on Bi and 14% on S; and the lowest mode of the waves that double the cell, at q = (1/2, 0, 1/2), is 10 cm⁻¹, moving the atoms mostly along b, with 66% of its kinetic energy on Sn and 21% on Ag. Under 40 cm⁻¹ the fit can be off by tens of cm⁻¹, and can hide a weak instability. A mode can be low because its atoms are heavy, so these shares needn't show which atom is held most loosely.", "At 300 K its phonons are strongly damped. Heat then also shifts their frequencies, which is left out, and can change the value by a third or more.", "In its harmonic spectrum, by frozen waves, a mode at Γ or on the zone's boundary is too soft, beside the calculation's noise, to be sure of its frequency or that it's real."]}, "run_times": {"this_property": ["Drawing of randomly displaced supercells: 1 s on 4 vCPUs (AMD EPYC).", "r²SCAN+rVV10 single point, 122 runs: from 5 s (36 atoms, 2×2×2 k-mesh) to 54 s (60 atoms, 18 k-points) on 16 vCPUs, summing to 38 min.", "r²SCAN DFPT permittivity and Born charges with their ground state (12 atoms, 80 k-points, further k-points of its own for the field's response): 78 s on 16 vCPUs (AMD EPYC).", "phono3py and FourPhonon, phonon Boltzmann transport with three-phonon scattering and randomly sampled four-phonon processes, after a fit of force constants to given forces (12 atoms, 735 three-phonon q-points): 4.6 min on 16 vCPUs (AMD EPYC).", "Together these used 12 vCPU-hours."]}}